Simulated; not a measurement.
{"formula": "IrPd2Bi4", "space_group": "C2/m", "property": "electric field gradients and quadrupole couplings", "method": {"name": "r²SCAN", "program": "our DFT code", "known_error": "These runs use's own PAW data, which differ from the ground state's."}, "notes": ["Spin–orbit coupling is left out, which can move the gradients at and beside Ir and Bi. In our tests it moved some heavy elements' by next to nothing, and Bi's in Bi₂Se₃ by over half."], "caution": "Some of these results are doubtful; see the notes after them.", "structure": {"cell": {"a": 13.267, "b": 4.181, "c": 7.062, "beta": 120.39}, "sites": [["Ir", "2a", 0, 0, 0], ["Pd", "4i", 0.2559, 0, 0.2751], ["Bi", "4i", 0.1129, 0, 0.457], ["Bi", "4i", 0.3752, 0, 0.0379]], "relaxed_in": "r²SCAN", "starting_structure": "a calculated one from the Alexandria database"}, "values": {"sites": {"Ir": {"Vzz_1e21_V_per_m2": 4.22, "asymmetry": 0.47, "isotope": "191Ir", "quadrupole_coupling_size_MHz": 83.3, "highest_NQR_line_MHz": 43.1}, "Pd": {"Vzz_1e21_V_per_m2": -4.01, "asymmetry": 0.56, "isotope": "105Pd", "quadrupole_coupling_size_MHz": 63.9, "highest_NQR_line_MHz": 18.2}, "Bi1": {"Vzz_1e21_V_per_m2": -19.2, "asymmetry": 0.5, "Vzz_axis": "towards a neighbouring Ir", "isotope": "209Bi", "quadrupole_coupling_size_MHz": 196, "highest_NQR_line_MHz": 32.0}, "Bi2": {"Vzz_1e21_V_per_m2": 46.0, "asymmetry": 0.03, "Vzz_axis": "at 82° to its shortest bond (to Ir)", "isotope": "209Bi", "quadrupole_coupling_size_MHz": 469, "highest_NQR_line_MHz": 78.2}}}, "ground_state": {"method": "r²SCAN", "program": "our DFT code", "energy_above_hull_meV_per_atom": 52, "magnetic_order": "none"}, "notes_on_the_results": {"notes": ["The gradients are for atoms at rest. Vzz is the tensor's principal value of largest size. A coupling is the size of eQVzz/h, for the isotope's tabulated quadrupole moment Q (Stone, IAEA, INDC(NDS)-0833, 2021, and for Bi arXiv:2503.19488). A site's number counts its element's sites in the structure's order.", "By Löwdin's projections in our DFT code, Bi1's p orbital along the axis of Vzz holds 1.10 electrons, and the two across it 1.04 each on average; Bi2's p orbital along the axis of Vzz holds 0.93 electrons, and the two across it 1.08 each on average. These counts move charge from anions to cations, so they compare only between sites with like neighbours, and to about 0.03 electron. In our tests an imbalance of under 0.2 electron followed the gradient poorly.", "The gradient at Pd is what is left of large parts that cancel. In our repeats of gradients over 0.3 × 10²¹ V/m² that passed our other checks, our DFT code's and VASP's sizes differed by over a quarter at 3 of 36 sites of Pd.", "The gradient at Ir is less sure than the known error says.", "At Ir and Pd, a coarser mesh of k-points may change the gradient by up to a quarter, or by 0.04 × 10²¹ V/m² where it is small."]}, "run_times": {"this_property": ["Our DFT code, r²SCAN single point with electric field gradients (7 atoms, 2,400 k-points): 66 s on 16 vCPUs (Intel Xeon).", "Our DFT code, r²SCAN single point with electric field gradients on a coarser k-mesh as a check (7 atoms, 1,125 k-points): 2.5 min on 4 vCPUs (Intel Xeon).", "Our DFT code, r²SCAN single point (7 atoms, 560 k-points): 14 s on 16 vCPUs (AMD EPYC).", "Together these used 31 vCPU-minutes."]}}